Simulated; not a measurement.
{"formula": "Hf7Co3", "space_group": "P6_3mc", "property": "plasma frequency and Fermi velocity", "method": {"name": "r²SCAN", "program": "The DFT code and BoltzTraP2 26.3.1", "known_error": "In our tests on 28 metals, its plasma frequencies missed the measured ones by 13% in the median and were mostly too high, most of all in the magnets Fe and FeSn, at 1.7 and 2.6 times the measured."}, "notes": ["BoltzTraP2 interpolated the bands from 144 irreducible k-points. The sums over the Fermi surface are at 300 K, without spin–orbit coupling. The plasma frequency is Drude's, unscreened. All electrons are taken to have one mean free path λ, which isn't calculated. Correlations that make electrons heavier are left out.", "The remaining notes are on the crystal's structure and ground state.", "r²SCAN puts the magnetic metals Cr, Fe and Co too low in energy beside many of their compounds, so one that has been made can seem unstable, most of all where that element is among its competing phases."], "structure": {"cell": {"a": 8.759, "c": 5.576}, "sites": [["Hf", "2b", "1/3", "2/3", 0], ["Hf", "6c", 0.131, 0.869, 0.192], ["Hf", "6c", 0.4623, 0.5377, 0.498], ["Co", "6c", 0.19, 0.81, 0.7509]], "relaxed_in": "r²SCAN", "starting_structure": "a calculated one from the Alexandria database"}, "values": {"plasma_frequency_eV": 1.66, "rms_fermi_velocity_1e5_m_per_s": 1.45, "resistivity_times_mean_free_path_1e-16_ohm_m2": 27.5, "lowest_plasma_frequency_eV": 1.62, "highest_plasma_frequency_eV": 1.68, "resistivity_times_mean_free_path_along_best_axis_1e-16_ohm_m2": 25.2, "resistivity_times_mean_free_path_along_worst_axis_1e-16_ohm_m2": 28.8}, "ground_state": {"method": "r²SCAN", "program": "dft", "energy_above_hull_meV_per_atom": 69, "magnetic_order": "none"}, "notes_on_the_results": {"notes": ["The plasma frequency is 1.68 eV in the ab plane and 1.62 along c, with a root mean square of 1.66. On their own k-mesh, these sums have 0.93 states per eV and atom at the Fermi level.", "The resistivity times λ is 28.8 × 10⁻¹⁶ Ω m² in the ab plane and 25.2 along c, with a harmonic mean of 27.5."]}, "run_times": {"this_property": ["r²SCAN single point with band energies, 5 runs (20 atoms, 175 k-points): from 56 s (bands at 70 k-points) to 4.7 min (bands at 320 k-points) on 16 vCPUs (Intel Xeon), summing to 13 min.", "BoltzTraP2, band interpolation and Boltzmann transport, 3 runs (20 atoms, 13 bands): from 5 s (30 irreducible k-points) to 5 s (144 irreducible k-points) on 4 vCPUs (AMD EPYC), summing to 15 s.", "Together these used 3.5 vCPU-hours."]}}